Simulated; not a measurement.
{"formula": "PdGeO4", "space_group": "C2/m", "property": "point defect", "of": {"defect": "As on Ge's site"}, "method": {"name": "HSE06 supercell at one k-point, with the atoms held where r²SCAN+rVV10 left them after a search in PBEsol, and corrected for its size", "program": "VASP 6.6.1, with our DFT code for the band gap and the permittivities, and pydefect 0.10.1 for the correction"}, "notes": ["Charges from +1 to −1 were calculated, in a supercell of 72 atoms whose images lie 9.9 Å apart. There, at one mean-value k-point, away from Γ, VASP relaxed ten defect structures with PBEsol, and then, with r²SCAN+rVV10, the best at each charge that the defect held. A relaxation stops, often at its first step in the second functional, once it is predicted to gain under 4 meV more in the first or 8 meV in the second, and that gain is counted. One that runs out of steps may have up to 50 meV left. The size correction (after Kumagai and Oba) uses a static permittivity of 3.7 to 14.9 by axis.", "Only the nearest neighbours are listed, so longer bonds may be left out.", "In such a compound of Pd, HSE06's gap may be too wide as well as too narrow, and the levels' depths err with it.", "The remaining notes are on the crystal's structure and ground state.", "In our tests on compounds of Rh, Ir, Pd, Pt or Au with oxygen or a halogen, the gap in r²SCAN+rVV10 was typically 30 to 50% narrower than HSE06's, which may itself be too wide."], "caution": "Some of these results are doubtful; see the notes after them.", "structure": {"cell": {"a": 8.943, "b": 2.937, "c": 5.132, "beta": 101}, "sites": [["Pd", "2a", 0, 0, 0], ["Ge", "2d", 0, 0.5, 0.5], ["O", "4i", 0.1097, 0, 0.3792], ["O", "4i", 0.3891, 0, 0.1441]], "relaxed_in": "r²SCAN+rVV10", "starting_structure": "a calculated one from the Alexandria database"}, "values": {"host_band_gap_eV": 3.11, "stable_charges": [1, 0], "further_charges_may_be_stable": true, "transition_levels": [{"charges": "+1/0", "above_valence_band_eV": 2.17, "below_conduction_band_eV": 0.94}]}, "ground_state": {"method": "r²SCAN+rVV10", "program": "our DFT code", "energy_above_hull_meV_per_atom": 95, "magnetic_order": "none"}, "notes_on_the_results": {"notes": ["VASP then ran HSE06 on two of the defect's structures and on the perfect cell, with the atoms held. Those are the states that were stable in r²SCAN or might become so, and the hybrid hasn't tested any other charge. The valence-band top is the perfect cell's highest level, moved by r²SCAN's step from its k-point to the true top, and the gap of 3.1 eV is HSE06's by our DFT code.", "As the Fermi level rises through the gap, the defect's charge goes from +1 to 0. (+1/0) lies 2.17 eV above the valence-band top and 0.94 eV below the conduction-band bottom. No negative state was found to be stable in the gap (but no starting structure put a second electron into the first one's distortion).", "Counting from the valence-band top, the study from r²SCAN+rVV10's energies, in the same gap, has (+1/0) at 2.08 eV. That study's energy at a charge of 0 isn't plain r²SCAN's, whose self-interaction tends to spread a carrier. The trapped electron's energy is taken from its orbital, as calculated in the same structure without that carrier.", "At a charge of +1, it has 6 O at 1.88 Å, where Ge had 6 O at 1.90 to 1.93 Å. At a charge of 0, with one unpaired electron and 58% of the atoms' spin on one Pd, it has 6 O at 1.80 to 1.90 Å, where Ge had 6 O at 1.90 to 1.93 Å.", "With self-interaction taken out, the study in r²SCAN traps an electron 1.03 eV from the conduction-band bottom, at a charge of 0. Methods can differ by half an eV or more on such a carrier, even on one structure.", "At a charge of −1 the extra electrons spread widely from each of the search's usual starting structures that settled in PBEsol, whose conduction band lies too low. So four distorted starting structures were relaxed again at a k-point where that band lies 0.10 eV higher. None gave a settled structure with those electrons localised in the gap. A DX centre isn't ruled out."], "on_the_method": {"known_error": "Twenty donors' levels were 0.13 eV from measured ones on average, but the eight deeper than 0.1 eV were 0.3 off and the worst 1.2."}}, "run_times": {"this_property": ["Our DFT code, r²SCAN single point, 2 runs (6 atoms): 5 s (128 k-points) and 9 s (648 k-points) on 4 vCPUs (AMD EPYC).", "Our DFT code, r²SCAN single point with band energies, 3 runs (6 atoms, 128 k-points): from 6 s (bands at 45 k-points) to 8 s (bands at 235 k-points) on 4 vCPUs (AMD EPYC), summing to 20 s.", "Our DFT code, HSE06 single point with band energies (6 atoms, 128 k-points, bands at 4 k-points): 43 s on 16 vCPUs (AMD EPYC).", "Our DFT code, r²SCAN single point with band energies (6 atoms, 288 k-points, bands at 4 k-points): 7 s on 4 vCPUs (AMD EPYC).", "Our DFT code, r²SCAN DFPT Γ-point phonons, permittivity and Born charges with their ground state (6 atoms, 240 k-points, further k-points of its own for the field's response): 17 s on 16 vCPUs (AMD EPYC).", "pydefect, finite-size charge corrections, 15 runs: 2 to 3 s each on 4 vCPUs, summing to 37 s.", "Its runs, timed or not, include those on the perfect crystal, and the semilocal search for the defect's structures."]}}